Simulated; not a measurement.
{"formula": "Cu2MgV2O8", "space_group": "C2/m", "property": "a calculation that gave no result", "of": {"calculation": "magnetocrystalline anisotropy", "settings": {"functional": "r2SCAN", "self-consistent": false}}, "method": {"name": "magnetocrystalline anisotropy, for the crystal as relaxed in r²SCAN+U (U = 3 eV on Cu and 1 eV on V)", "program": "dft"}, "notes": ["The remaining notes are on the crystal's structure and ground state.", "In our tests on ten oxides and oxychlorides of divalent Cu, the gap in r²SCAN with a U missed measured ones by 0.4 eV on average, and was from 1.0 too narrow to 0.4 too wide.", "r²SCAN+U can choose the wrong magnetic order, or give one to a crystal that really has none."], "caution": "The crystal's structure or ground state is in some doubt; see the notes after the results.", "structure": {"cell": {"a": 10.237, "b": 5.817, "c": 5.589, "beta": 119.05}, "sites": [["Cu", "4e", 0.25, 0.25, 0], ["Mg", "2c", 0, 0, 0.5], ["V", "4i", 0.3654, 0, 0.6122], ["O", "4i", 0.2352, 0, 0.7535], ["O", "4i", 0.2675, 0, 0.2544], ["O", "8j", 0.0274, 0.2672, 0.2822]], "relaxed_in": "r²SCAN+U (U = 3 eV on Cu and 1 eV on V)", "starting_structure": "a calculated one from the Materials Project"}, "ground_state": {"method": "r²SCAN+U", "program": "dft", "energy_above_hull_meV_per_atom": 21, "magnetic_order": "antiferromagnetic"}, "notes_on_the_results": {"notes": ["The anisotropy is not settled, since the spins' response to spin–orbit coupling comes out unstable. An unstable response may be the method's fault, or the calculated collinear order may be no minimum.", "The remaining notes are on the crystal's structure and ground state.", "The crystal's relaxation moved far from the starting structure.", "The crystal lies 21 meV per atom above another structure of this formula, a measured one (COD 2002785) in space group P2_1/c."]}, "run_times": {"this_calculation": ["r²SCAN single point with force-theorem magnetic anisotropy, stopped by an error, 3 runs (26 atoms, 32 k-points, spin-polarised): 54 to 91 s each on 16 vCPUs (AMD EPYC), summing to 3.8 min."]}}